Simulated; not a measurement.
{"what": "The passage of one Hf atom through monolayer 1T-HfSe₂ with no defect.", "series": ["Metals through monolayer 1T-HfSe₂ with no defect (the metal changes)", "Hf through openings in monolayer 1T-HfSe₂ (the opening changes)", "Hf through sheets with no defect (the sheet changes)"], "method": "Plane-wave PAW DFT in our DFT code, with a smooth cutoff about 450 eV, Gaussian smearing of 0.01 eV, a dipole correction and a search for lower electronic states at each minimum and top. Structures, and every value that names no other method, are from r²SCAN+rVV10 on Γ alone, at its own lattice constant. The values of HSE06+rVV10, rev-vdW-DF2, RPBE are single points at those structures, and not their own minima or saddles. HSE06's rVV10 has our DFT code's own fitted damping. RPBE has no dispersion. Each value under energies includes the change that r²SCAN+rVV10 gave on a Γ-centred 3×3 k-mesh. The periodic cell is neutral, with one guest, and the sheet free-standing, with no substrate, metal film or field. Energies are static, with no zero-point or thermal terms, and with collinear spin and no spin–orbit coupling.", "search": "The learned potential PET-MAD-S 1.6 proposed the structures: it dropped the atom on up to ten spots of each face (or of one, where they're alike) and put it at 16 random places in the sheet, all within 2.5 Å of the cell's middle, and relaxed 2 ways through, of which 2 had their minima relaxed in DFT. The minima and tops given here were then relaxed in r²SCAN+rVV10, with every atom free and the cell fixed, the tops by a climbing elastic band. The atom was also dropped on any of the usual sites that those lacked in r²SCAN+rVV10 itself. The path is the lowest over all those hops, which may be joined through copies by symmetry. Hops that looked far lower than the highest weren't climbed. No path was tried on which the atom stays behind in place of one of the sheet's, so a lower route may exist. The landings and the path were chosen on the coarser k-mesh. In choosing the deepest minimum, one more within 0.15 eV of the lowest was also compared on the finer one.", "lab_check": "The barriers are unchecked, as we found no measured one for a metal's passage through a known opening. Against related measurements, mostly on supported sheets or bulk crystals, r²SCAN+rVV10 missed two of our marks. Taking a top under the free atom's energy plus 0.3 eV as passable, it gave 4 of 5 reported outcomes (3 of them inferred with DFT's help), but not the only one that was blocked, Au at bilayer silica. For K on graphene it gave a binding 46% (0.46 eV) stronger, and a height just over 7% lower, than those on graphite, against marks of 25% and 7%. It met our marks on 6 bond lengths in graphene's holes (1.2% off on average; 4 are EXAFS fits of N-doped carbon powders) and on adatoms' sites and magnetism (5 of 6 right, but not Co's site).", "known_errors": "The search can miss a lower path or minimum. A second one, with other random starts and twice the effort, moved 5 of 58 random cases' barriers by over 0.1 eV: one down by 0.4 eV (53%), and four up by 8 to 14%. Another learned potential led DFT to a barrier over 0.1 eV lower in 2 of 27 (by 4 to 5%), and to such a deeper minimum in 1 of 28 (by 7% of its binding). Cells about twice as large moved 10 barriers by 0.05 eV on average (1.5% of their mean, but 45% of the smallest), and their binding energies by up to 7%, though the cases that depend most on the k-mesh weren't among them. In 4 cases VASP, on the same structures, differed by up to 0.02 eV in the barrier (at most 8%) and up to 0.13 eV in the binding energy (29% of that one).", "definitions": "A minimum counts if the guest has pulled none of the sheet's atoms from its place, or else only where no other was found. A landing is the lowest such one that an atom dropped from that side relaxed into, which can lie within the sheet, or at which the proposed paths stopped at over 2.1 Å from the middle on that side, if the way from there has the same top. A barrier is the path's top over that landing, so it leaves out the energy to get away again afterwards. The binding energy is the free atom's and the empty sheet's, less that of the deepest minimum that counts, which needn't lie on the path. A height is over the sheet's middle plane, as that lies about the atom. The solid metal is hcp Hf.", "doubts": ["Some of these results are doubtful; see the notes after them."], "empty_sheet": {"cell": "Hf16Se32", "unstrained_lattice_constant_A": 3.755, "faces_are_alike": true, "widest_straight_channel_radius_to_the_nuclei_A": 1.24, "cell_moment_muB": {"r²SCAN+rVV10": 0.0, "HSE06+rVV10": 0.0, "rev-vdW-DF2": 0.0, "RPBE": 0.0}, "highest_filled_and_lowest_empty_level_from_the_upper_vacuum_eV": {"r²SCAN+rVV10": [-5.88, -4.96], "HSE06+rVV10": [-6.13, -4.84]}}, "free_atom_moment_muB": {"r²SCAN+rVV10": 2.0, "HSE06+rVV10": 2.0, "rev-vdW-DF2": 2.0, "RPBE": 2.0}, "outcome": "In r²SCAN+rVV10 the cell's moment is 2 μB at the upper landing and 0 at the top, so the barrier assumes that the spin changes freely on the way.", "energies": {"barrier_from_above_eV": {"r²SCAN+rVV10": 1.68, "HSE06+rVV10": 1.76, "rev-vdW-DF2": 1.49, "RPBE": 1.52}, "binding_energy_eV": {"r²SCAN+rVV10": 4.51, "HSE06+rVV10": 4.49, "rev-vdW-DF2": 4.68, "RPBE": 4.0}, "top_over_the_free_atom_eV": {"r²SCAN+rVV10": -2.82, "HSE06+rVV10": -2.74, "rev-vdW-DF2": -3.19, "RPBE": -2.47}, "deepest_minimum_over_the_solid_metal_eV": {"r²SCAN+rVV10": 2.18}, "top_over_the_solid_metal_eV": {"r²SCAN+rVV10": 3.86}}, "agreement": {"barrier_from_above": "The 4 functionals span 0.27 eV (16% of r²SCAN+rVV10's value), and agree on the sign.", "binding_energy": "The 4 functionals span 0.68 eV (15% of r²SCAN+rVV10's value), and agree on the sign.", "top_over_the_free_atom": "The 4 functionals span 0.72 eV (26% of r²SCAN+rVV10's value), and agree on the sign."}, "rates": {"about": "log₁₀ of the passages a second of an atom at the upper landing, by Arrhenius's law with an assumed, and not calculated, attempt frequency of 10¹³ per second. It leaves out getting away on the far side, and the atom's leaving by easier ways.", "at_100_C": {"r²SCAN+rVV10": -9.7, "HSE06+rVV10": -10.8, "rev-vdW-DF2": -7.1, "RPBE": -7.5, "spread_in_decades": 3.6}, "at_400_C": {"r²SCAN+rVV10": 0.4, "HSE06+rVV10": -0.2, "rev-vdW-DF2": 1.8, "RPBE": 1.6, "spread_in_decades": 2.0}}, "landing_from_above": {"height_A": 2.45, "nearest_neighbours_A": {"Se": [2.49, 2.49, 2.49], "Hf": [3.19, 3.2, 3.2]}, "guest_hirshfeld_moment_muB": 0.31, "guest_bader_charge_e": 1.33, "largest_move_of_a_sheet_atom_A": 0.25, "cell_moment_muB": {"r²SCAN+rVV10": 2.0, "HSE06+rVV10": 2.0, "rev-vdW-DF2": 2.0, "RPBE": 2.0}, "highest_filled_and_lowest_empty_level_from_the_upper_vacuum_eV": {"r²SCAN+rVV10": [-4.9, -4.53], "HSE06+rVV10": [-5.01, -4.4]}}, "top_of_the_path": {"height_A": 0.93, "nearest_neighbours_A": {"Se": [2.49, 2.65, 2.66, 2.72], "Hf": [2.91, 3.01, 3.31, 3.6]}, "guest_hirshfeld_moment_muB": 0.42, "guest_bader_charge_e": 1.56, "sheet_bonds_opened": ["Hf–Se from 2.67 to 4.31 Å", "Hf–Se from 2.67 to 4.18 Å", "Hf–Se from 2.67 to 3.59 Å"], "largest_move_of_a_sheet_atom_A": 1.21, "cell_moment_muB": {"r²SCAN+rVV10": 0.0, "HSE06+rVV10": 0.0, "rev-vdW-DF2": 0.0, "RPBE": 0.0}, "about_the_moments": "On the finer k-mesh r²SCAN+rVV10 gives the cell 0.67 μB, so these moments, and the splitting of any levels, come partly from the coarser one.", "highest_filled_and_lowest_empty_level_from_the_upper_vacuum_eV": {"r²SCAN+rVV10": [-5.09, -4.9], "HSE06+rVV10": [-5.19, -4.79]}, "energy_of_bending_the_sheet_alone_eV": 5.22}, "path": {"about": "From above to below, in r²SCAN+rVV10, without the finer mesh. Energies count from the landing from above, and the images' include the smearing's entropy.", "steps": [{"minimum_eV": 0.0, "height_A": 2.45, "nearest_neighbours_A": {"Se": [2.49, 2.49, 2.49], "Hf": [3.19, 3.2, 3.2]}}, {"hop": "climbed", "top_eV": 0.4, "images_height_A": [2.45, 2.34, 1.96, 1.68, 1.48], "images_eV": [0.0, 0.16, 0.4, 0.25, 0.17], "images_cell_moment_muB": [2.0, 2.0, 0.0, 0.0, 0.0]}, {"minimum_eV": 0.17, "height_A": 1.48, "nearest_neighbours_A": {"Se": [2.48, 2.48, 2.48, 2.8], "Hf": [3.1, 3.1, 3.11]}}, {"hop": "climbed", "top_eV": 1.57, "images_height_A": [1.48, 1.43, 1.33, 0.93, 0.67, 0.31, 0.15, 0.0], "images_eV": [0.17, 0.3, 0.8, 1.57, 1.49, 1.27, 1.2, 1.14], "images_cell_moment_muB": [0.0, 0.0, 0.0, 0.0, 0.0, 0.0, 0.0, 0.0]}, {"minimum_eV": 1.14, "height_A": 0.0, "nearest_neighbours_A": {"Se": [2.6, 2.6, 2.86, 2.86, 2.91, 2.91], "Hf": [2.8, 2.8, 3.38, 3.38]}}, {"hop": "a copy of another by symmetry", "top_eV": 1.57, "images_height_A": [-0.0, -0.15, -0.31, -0.67, -0.93, -1.33, -1.43, -1.48], "images_eV": [1.14, 1.2, 1.27, 1.49, 1.57, 0.8, 0.3, 0.17], "images_cell_moment_muB": [0.0, 0.0, 0.0, 0.0, 0.0, 0.0, 0.0, 0.0]}, {"minimum_eV": 0.17, "height_A": -1.48, "nearest_neighbours_A": {"Se": [2.48, 2.48, 2.48, 2.8], "Hf": [3.1, 3.1, 3.11]}}, {"hop": "climbed", "top_eV": 0.4, "images_height_A": [-1.48, -1.96, -2.25, -2.41, -2.45], "images_eV": [0.17, 0.4, 0.16, 0.06, 0.0], "images_cell_moment_muB": [0.0, 0.0, 2.0, 2.0, 2.0]}, {"minimum_eV": 0.0, "height_A": -2.45, "nearest_neighbours_A": {"Se": [2.49, 2.49, 2.49], "Hf": [3.19, 3.2, 3.2]}}]}, "structures": {"about": "Cartesian positions in Å, from r²SCAN+rVV10, of the guest and of 24 of the sheet's atoms about its way.", "cell": [[15.019, 0.0, 0.0], [-7.51, 13.007, 0.0], [0.0, 0.0, 17.0]], "empty": ["Hf -0.94 1.63 0.00", "Se 0.94 0.54 1.56", "Se -0.94 -0.54 -1.55", "Se -0.94 3.79 1.56", "Se -2.82 2.71 -1.56", "Hf 2.82 -4.88 0.00", "Hf 0.94 -1.63 0.00", "Se 2.82 -2.71 1.55", "Se 0.94 -3.79 -1.56", "Hf 2.81 1.63 0.00", "Se 4.69 0.54 1.56", "Se 2.82 -0.54 -1.56", "Hf 0.94 4.88 0.00", "Se 2.82 3.79 1.55", "Se 0.94 2.71 -1.56", "Hf 4.69 -1.62 0.00", "Se -4.69 -2.71 1.56", "Hf -4.69 1.62 0.00", "Se -2.82 0.54 1.56", "Se -4.69 -0.54 -1.56", "Hf -0.94 -4.88 0.00", "Hf -2.82 -1.62 0.00", "Se -0.94 -2.71 1.56", "Se -2.82 -3.79 -1.55"], "landing_from_above": ["Hf -0.94 -0.54 2.41", "Hf -0.94 1.55 -0.01", "Se 1.12 0.65 1.68", "Se -0.94 -0.54 -1.67", "Se -0.94 3.75 1.56", "Se -2.80 2.69 -1.54", "Hf 2.81 -4.87 0.01", "Hf 0.86 -1.58 -0.01", "Se 2.78 -2.69 1.56", "Se 0.93 -3.77 -1.53", "Hf 2.88 1.67 -0.08", "Se 4.71 0.55 1.55", "Se 2.79 -0.54 -1.53", "Hf 0.94 4.87 0.01", "Se 2.83 3.80 1.55", "Se 0.93 2.69 -1.54", "Hf 4.68 -1.62 0.01", "Se -4.65 -2.69 1.56", "Hf -4.76 1.66 -0.08", "Se -2.99 0.64 1.68", "Se -4.67 -0.55 -1.54", "Hf -0.94 -4.96 -0.08", "Hf -2.75 -1.59 -0.01", "Se -0.94 -2.92 1.68", "Se -2.81 -3.77 -1.54"], "top_of_the_path": ["Hf -0.23 -0.26 1.11", "Hf -1.14 1.97 -0.70", "Se 1.36 0.89 2.64", "Se -0.87 -0.52 -1.52", "Se -1.02 3.70 1.25", "Se -3.10 2.87 -1.98", "Hf 2.93 -5.03 -0.10", "Hf 1.31 -2.63 0.39", "Se 3.21 -3.08 1.99", "Se 0.97 -4.00 -1.75", "Hf 2.78 1.65 0.59", "Se 4.85 0.56 1.86", "Se 2.43 -0.60 -0.74", "Hf 0.93 4.92 -0.08", "Se 2.73 4.05 1.70", "Se 1.19 2.68 -1.50", "Hf 4.73 -1.65 0.36", "Se -4.65 -2.65 1.45", "Hf -4.75 1.69 -0.18", "Se -2.71 0.66 1.26", "Se -4.82 -0.51 -1.71", "Hf -1.03 -4.97 -0.27", "Hf -2.92 -1.62 -0.26", "Se -1.10 -2.74 1.48", "Se -2.87 -3.80 -1.77"]}, "notes_on_the_results": {"doubts": ["The finer k-mesh moved r²SCAN+rVV10's binding energy from 5.13 to 4.51 eV, so it probably depends on the cell's size too."]}, "run_times": ["relaxation with r²SCAN+rVV10 in our DFT code (3 atoms): 8 s on 8 vCPUs (AMD EPYC).", "starting structures, relaxed by the learned potential PET-MAD-S 1.6 (48 atoms): 27 s on 4 vCPUs (AMD EPYC).", "r²SCAN+rVV10 relaxations in our DFT code, with searches for lower electronic states, 13 runs (48 to 49 atoms): 54 to 992 s each on 16 vCPUs (AMD EPYC, AMD EPYC 9755, Intel Xeon).", "a search for resting places and paths, by the learned potential PET-MAD-S 1.6 (49 atoms): 669 s on 8 vCPUs (AMD EPYC).", "r²SCAN+rVV10 climbing elastic band in our DFT code, with a search for lower electronic states at its top, 12 runs (49 atoms): 908 to 5,628 s each on 16 vCPUs (AMD EPYC, Intel Xeon).", "single points in our DFT code, with searches for lower electronic states, by r²SCAN+rVV10, rev-vdW-DF2, RPBE, 5 runs (1 to 49 atoms): 75 to 1,762 s each on 16 vCPUs (AMD EPYC, AMD EPYC 9755).", "HSE06+rVV10 single point in our DFT code, started from r²SCAN+rVV10's, with searches for lower electronic states, 2 runs (49 atoms): 35 to 36 s each on one H100.", "single points in our DFT code, with searches for lower electronic states, by r²SCAN+rVV10 (48 atoms): 274 s on 16 vCPUs (AMD EPYC).", "HSE06+rVV10 single point in our DFT code, started from r²SCAN+rVV10's, with searches for lower electronic states, 2 runs (1 to 48 atoms): 18 to 27 s each on one H200.", "r²SCAN+rVV10 relaxation of the solid metal in our DFT code (2 atoms): 29 s on 8 vCPUs (AMD EPYC)."]}